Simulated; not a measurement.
{"formula": "TiV2Ir5", "space_group": "Pbam", "property": "electric field gradients and quadrupole couplings", "method": {"name": "r²SCAN", "program": "dft", "known_error": "These runs use the DFT code's usual PAW data, as the ground state did."}, "notes": ["The gradients are for atoms at rest. Vzz is the tensor's principal value of largest size. A coupling is the size of eQVzz/h, for the isotope's tabulated quadrupole moment Q (Stone, IAEA, INDC(NDS)-0833, 2021). A site's number counts its element's sites in the structure's order.", "Spin–orbit coupling is left out, which can move the gradients at and beside Ir. In our tests it moved some heavy elements' by next to nothing, and Bi's in Bi₂Se₃ by over half.", "The gradients are those of the magnetic state, whose order, uneven filling of the orbitals or slight distortion can give a site a gradient or an asymmetry that the structure's symmetry forbids. Where it makes a site's atoms differ, the largest is given. An NQR line leaves out the hyperfine field of that order, which would split it."], "caution": "Some of these results are doubtful; see the notes after them.", "structure": {"cell": {"a": 5.423, "b": 10.805, "c": 3.86}, "sites": [["Ti", "2a", 0, 0, 0], ["V", "4h", 0.2107, 0.3641, 0.5], ["Ir", "2c", 0, 0.5, 0], ["Ir", "4g", 0.0216, 0.7505, 0], ["Ir", "4h", 0.2348, 0.1232, 0.5]], "relaxed_in": "r²SCAN", "starting_structure": "a calculated one from the Alexandria database"}, "values": {"sites": {"Ti": {"Vzz_1e21_V_per_m2": -2.12, "asymmetry": 0.48, "isotope": "49Ti", "quadrupole_coupling_size_MHz": 12.6, "highest_NQR_line_MHz": 2.64}, "V": {"Vzz_1e21_V_per_m2": -0.53, "asymmetry": 0.79, "isotope": "51V", "quadrupole_coupling_size_MHz": 0.67, "highest_NQR_line_MHz": 0.134}, "Ir1": {"Vzz_1e21_V_per_m2": 8.39, "asymmetry": 0.2, "Vzz_axis": "at 47° to its shortest bond (to V)", "isotope": "191Ir", "quadrupole_coupling_size_MHz": 166, "highest_NQR_line_MHz": 83.3}, "Ir2": {"Vzz_1e21_V_per_m2": 4.16, "asymmetry": 0.57, "Vzz_axis": "along c", "isotope": "191Ir", "quadrupole_coupling_size_MHz": 82.0, "highest_NQR_line_MHz": 43.2}, "Ir3": {"Vzz_1e21_V_per_m2": 4.36, "asymmetry": 0.05, "Vzz_axis": "at 36° to its shortest bond (to V)", "isotope": "191Ir", "quadrupole_coupling_size_MHz": 86.0, "highest_NQR_line_MHz": 43.0}}}, "ground_state": {"method": "r²SCAN", "program": "dft", "energy_above_hull_meV_per_atom": 85, "magnetic_order": "ferromagnetic"}, "notes_on_the_results": {"notes": ["By Löwdin's projections in the DFT code, Ir1's d orbitals hold 7.94 electrons, and dxy + dx²−y² − (dxz + dyz)/2 − dz² is 0.00, with z along the axis of Vzz; Ir2's d orbitals hold 7.90 electrons, and dxy + dx²−y² − (dxz + dyz)/2 − dz² is +0.02, with z along the axis of Vzz; Ir3's d orbitals hold 7.94 electrons, and dxy + dx²−y² − (dxz + dyz)/2 − dz² is −0.05, with z along the axis of Vzz. These counts move charge from anions to cations, so they compare only between sites with like neighbours, and to about 0.03 electron. A positive imbalance makes Vzz more positive, but uneven p orbitals, which aren't counted, often outweigh it.", "The gradient at Ir1, Ir2 and Ir3 is less sure than the known error says.", "At Ti and V, a coarser mesh of k-points may change the gradient by up to a quarter, or by 0.04 × 10²¹ V/m² where it is small.", "The remaining notes are on the crystal's structure and ground state.", "DFT often gives a metal weak moments that the real one lacks, so this one's may not be real."]}, "run_times": {"this_property": ["r²SCAN single point with electric field gradients (16 atoms, 840 k-points, spin-polarised): 1.9 min on 16 vCPUs (Intel Xeon).", "r²SCAN single point with electric field gradients on a coarser k-mesh as a check (16 atoms, 420 k-points, spin-polarised): 1.9 min on 16 vCPUs (Intel Xeon).", "r²SCAN single point (16 atoms, 420 k-points, spin-polarised): 2.2 min on 16 vCPUs (Intel Xeon).", "Together these used 95 vCPU-minutes."]}}